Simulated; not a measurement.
{"formula": "La4RhPS2", "space_group": "P2/m", "property": "orbital make-up of the electronic states", "method": {"name": "r²SCAN+rVV10, with Löwdin's projections of the states", "program": "our DFT code", "known_error": "In our tests on 61 crystals, our DFT code and VASP agreed within 0.05 eV on a centre and 1 point on a share nine times in ten, but another choice of orbitals often changes a share by 10 to 60% of itself, and typically moves a centre by 0.1 eV, or by 0.3 for an early metal's d and 0.7 for a metal's p."}, "notes": ["Our DFT code projects the states on free atoms' orbitals, made orthogonal by Löwdin's method, and our own script averages over energy, so counts and shares are approximate.", "A shell's centre is the mean energy of the middle 80% of its filled states, over all its element's atoms, and its marks are the means around their 10% and 90% points. Its count includes its share of the bonds, so a formally empty shell has one too.", "Energies are from the Fermi level, and states are counted down to −12 eV, or −17 for La 5d, P 3p and S 3p. A shell may have gaps between its marks, so its centre is a mean and needn't be a level. Weight in a distant band can pull a mark far out, and the centre too.", "Densities of states are of both spins, and are converged to about 5%, except beside narrow peaks and in dips. Those at the Fermi level are averaged over about 0.1 eV, so beside a steep edge they take in its tail.", "The rest of the states lies in shells that aren't named, such as most elements' outer s, or in no orbital, as between the atoms. Most metals' empty p shells aren't projected on, so their neighbours' counts and shares take in part of that weight.", "The d shell of La is wide enough to take in part of the neighbours' states, so its weight in the filled states and at the Fermi level can be too high.", "The f shell of La is empty in the free atom, so its count is mixed in from other states, and its weight in the filled states and at the Fermi level depends much on the projection."], "structure": {"cell": {"a": 7.298, "b": 4.161, "c": 7.309, "beta": 108.29}, "sites": [["La", "2m", 0.2386, 0, 0.7546], ["La", "2n", 0.2439, 0.5, 0.2473], ["Rh", "1a", 0, 0, 0], ["P", "1f", 0, 0.5, 0.5], ["S", "1e", 0.5, 0.5, 0], ["S", "1g", 0.5, 0, 0.5]], "relaxed_in": "r²SCAN+rVV10", "starting_structure": "a calculated one from the Alexandria database"}, "values": {"filled_shells": {"La 5d": {"electrons_per_atom": 1.9, "centre_eV": -2.9, "lower_mark_eV": null, "upper_mark_eV": -0.2}, "La 4f": {"electrons_per_atom": 0.2, "centre_eV": -2.38, "lower_mark_eV": -4.3, "upper_mark_eV": -0.5}, "Rh 4d": {"electrons_per_atom": 8.4, "centre_eV": -2.52, "lower_mark_eV": -3.1, "upper_mark_eV": -2.1}, "P 3p": {"electrons_per_atom": 3.8, "centre_eV": -2.5, "lower_mark_eV": -3.4, "upper_mark_eV": -2.0}, "S 3p": {"electrons_per_atom": 4.6, "centre_eV": -4.31, "lower_mark_eV": -4.8, "upper_mark_eV": -3.1}}, "states_at_the_fermi_level_per_eV_per_atom": 0.76, "mean_states_per_eV_per_atom_in_ranges_from_the_fermi_level": {"−1.5 to 0 eV": 0.21, "−0.3 to 0 eV": 0.61, "0 to 0.3 eV": 0.69, "0 to 1.5 eV": 0.73}, "shares_at_the_fermi_level_percent": {"La 5d": 74, "Rh 4d": 7, "La 4f": 7, "P 3p": 2, "S 3p": 1, "the rest": 9}, "states_at_the_fermi_level_per_eV_per_atom_of_its_element": {"La 5d": 1.13, "La 4f": 0.1, "Rh 4d": 0.43, "P 3p": 0.1, "S 3p": 0.046}}, "ground_state": {"method": "r²SCAN+rVV10", "program": "our DFT code", "energy_above_hull_meV_per_atom": 98, "magnetic_order": "none"}, "notes_on_the_results": {"notes": ["Part of La 5d lies far down, among the s bands, which pull its lower mark down to −7.5 eV, so that isn't given as a value.", "Within 1.5 eV of the Fermi level the density of states, per eV and atom and averaged over about 0.1 eV, is highest (1.14) at the upper end of that range. Unaveraged, it is under 0.002, as in a gap or a very light band, from about −1.17 to −0.67 eV."]}, "run_times": {"this_property": ["Our DFT code, r²SCAN+rVV10 single point with density of states (8 atoms, 225 k-points, 1,600-point k-mesh for the density of states): 74 s on 16 vCPUs (Intel Xeon)."]}}